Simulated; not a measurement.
{"formula": "Co2CrGa", "space_group": "Fm-3m", "property": "surface energy and work function", "of": {"face": "(1 1 1)", "termination": "half a plane of Ga, with Co at 0.82 Å beneath it as cut"}, "method": {"name": "r²SCAN on a slab", "program": "dft", "known_error": "In our r²SCAN tests on four faces of Fe and Ni, work functions were 0.25 to 1.0 eV too low, and Fe's mean surface energy matched measurement; other magnets' are untested."}, "notes": ["Those differ slightly, which adds to the error of any difference between the runs, and can by itself fail a check.", "The slab was started in the crystal's magnetic order, and no other was tried at the face.", "The surface stress is rough: in our test on one face of a metal, it went from 0.8 to 1.9 N/m with the mesh and the thickness.", "The moments are sizes, for each element's outermost atoms, however deep those lie. Each is within a sphere whose radius is about 0.4 of its atom's shortest bond, so a change in that bond at the face changes the value by that alone.", "The cut leaves half of one plane on each side, and a face that ends in a whole plane can have very different values.", "The cut breaks 28.7 Co–Ga (2.46 Å), 21.5 Co–Co (2.84 Å), 21.5 Cr–Ga (2.84 Å) and 14.3 Co–Cr (2.46 Å) bonds per nm², for the two new faces together.", "The slab is bare and stoichiometric. A learned potential (PET-OMat) chose its cut and starting positions, from which r²SCAN relaxed it. A reconstruction may have been missed, and no other thickness was tried.", "The remaining notes are on the crystal's structure and ground state.", "r²SCAN puts the magnetic metals Cr, Fe and Co too low in energy beside many of their compounds, so one that has been made can seem unstable, most of all where that element is among its competing phases.", "r²SCAN can give a metal moments that are too large, or that the real one lacks, and can choose the wrong order."], "caution": "The crystal's structure or ground state is in some doubt; see the notes after the results.", "structure": {"cell": {"a": 5.674}, "sites": [["Co", "8c", 0.25, 0.25, 0.25], ["Cr", "4a", 0, 0, 0], ["Ga", "4b", 0.5, 0.5, 0.5]], "relaxed_in": "r²SCAN", "starting_structure": "a measured one from the Crystallography Open Database", "slab": {"atoms": 32, "thickness_A": 13.1, "surface_cell": {"a": 4.01, "b": 6.95, "gamma": 90.0}}}, "values": {"surface_energy_J_per_m2": 2.73, "work_function_eV": 4.67, "tensile_surface_stress_averaged_over_directions_N_per_m": 1.2, "outer_atoms_move_out_from_slab_middle_A": {"Ga": -0.14}, "moment_within_spheres_of_topmost_atoms_μB": {"Co": 1.55, "Cr": 1.89}, "their_moment_within_spheres_in_the_crystal_μB": {"Co": 0.85, "Cr": 1.65}}, "ground_state": {"method": "r²SCAN", "program": "dft", "energy_above_hull_meV_per_atom": 35, "magnetic_order": "ferromagnetic"}, "notes_on_the_results": {"notes": ["Another cut of this face gives 2.52 J/m², as the mean of its two sides.", "Another cut of this face gives 2.62 J/m², as the mean of its two sides.", "The remaining notes are on the crystal's structure and ground state.", "Its volume ends 7% smaller than in the measured structure from which it began, which is beyond the usual error."]}, "run_times": {"this_property": ["The learned potential PET-OMat, first guess at the structure, which DFT may not use (4 atoms): 9 s on 4 vCPUs (AMD EPYC).", "The learned potential PET-OMat, screening and relaxations of candidate slabs, 3 runs (at most 96 atoms): from 26 s (1 face) to 44 s (7 faces) on 16 vCPUs, summing to 97 s.", "r²SCAN relaxation in a fixed cell (24 atoms, 63 k-points, spin-polarised, cell with vacuum, 6 steps): 69 s on 16 vCPUs (AMD EPYC).", "r²SCAN single point, 4 runs (spin-polarised): from 50 s (4 atoms, 4,508 k-points) to 8.8 min (24 atoms, 140 k-points, cell with vacuum) on 4 vCPUs (Intel Xeon), summing to 13 min.", "r²SCAN single point, 5 runs (spin-polarised): from 30 s (16 atoms, 196 k-points, cell with vacuum) to 2.6 min (32 atoms, 112 k-points, cell with vacuum) on 16 vCPUs, summing to 6.5 min.", "r²SCAN relaxation in a fixed cell, with its SCF unconverged (16 atoms, 81 k-points, spin-polarised, cell with vacuum, 2 steps): 4.7 min on 16 vCPUs (Intel Xeon).", "r²SCAN relaxation in a fixed cell, 3 runs (spin-polarised, cell with vacuum): from 4.1 min (16 atoms, 81 k-points, 5 steps) to 20 min (32 atoms, 54 k-points, 6 steps) on 16 vCPUs, summing to 35 min.", "r²SCAN relaxation in a fixed cell (32 atoms, 54 k-points, spin-polarised, cell with vacuum, 7 steps): 2.1 min on 16 vCPUs (AMD EPYC).", "Together these used 15 vCPU-hours.", "These runs were for 5 cuts of its faces together."]}}